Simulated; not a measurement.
{"formula": "Mn2InTaO6", "space_group": "R3", "property": "phonon spectrum", "method": {"name": "harmonic phonons by finite displacements in r²SCAN+U", "program": "The DFT code for the forces and phonopy 4.13 for the interpolation, with our own scripts for the force constants and sums", "known_error": "In our tests of r²SCAN on magnetic insulators, mostly with a U, the highest optical frequency at Γ, without any longitudinal shift, was typically 1% from the measured one and at worst 35% (17 crystals), and the entropy, which lacks the spins' part, up to 22% too low (4)."}, "notes": ["The force constants are from frozen waves at 4 distinct wavevectors, on a superlattice that is at least 10 Å across.", "The LO–TO splitting is from Born charges and ε∞ found by perturbation theory with PBEsol+U, on the crystal as relaxed in PBEsol+U, with a U of 3.9 eV on Mn, so the longitudinal modes and the highest frequency are less sure than the rest.", "The optical frequencies at Γ are without the shift of the longitudinal modes.", "The sums over the modes are given whether or not the crystal survives to each temperature, and leave out anharmonicity, thermal expansion and the spins' part.", "The forces are those of its calculated ferrimagnetic order at 0 K.", "An instability between the calculated wavevectors could be missed, as could a weak one to a uniform strain.", "The Debye temperature is that of a Debye spectrum with the same mean frequency, and can lie far from the usual one, which rests on the sound waves.", "The dispersion's lines are in the reciprocal axes of the conventional cell, and run from Γ up to the wave that doubles the primitive cell. A point with * is interpolated, which is least sure for the lowest branches, and can make a real mode imaginary. At ζ = 0 the longitudinal modes have their shift for that direction.", "Wavevectors q are in the reciprocal axes of the conventional cell.", "The values leave out spin–orbit coupling.", "The remaining notes are on the crystal's structure and ground state.", "In our tests on oxides of divalent Mn or Ni, the gap in r²SCAN with a U was mostly too narrow, by up to 1.8 eV.", "r²SCAN+U can choose the wrong magnetic order, or give one to a crystal that really has none."], "values": {"has_imaginary_modes": false, "highest_frequency_cm-1": 768, "optical_frequencies_at_gamma_cm-1": [119, 163, 163, 165, 175, 175, 202, 208, 208, 228, 228, 262, 267, 267, 347, 347, 366, 380, 440, 440, 490, 541, 541, 548, 580, 580, 765], "highest_longitudinal_frequency_at_gamma_cm-1": 768, "frequencies_at_zone_boundary_cm-1": {"q = (0, 1/2, 1)": [80, 96, 105, 108, 117, 141, 163, 167, 186, 197, 212, 219, 249, 266, 281, 288, 304, 328, 346, 394, 424, 425, 452, 504, 543, 548, 562, 592, 685, 755], "q = (1/2, 0, 1/2)": [89, 95, 97, 103, 121, 132, 180, 188, 193, 200, 217, 223, 235, 250, 260, 271, 316, 328, 342, 360, 406, 438, 445, 506, 513, 549, 581, 610, 690, 763], "q = (0, 0, 3/2)": [95, 95, 111, 111, 113, 124, 177, 194, 194, 207, 222, 222, 245, 245, 271, 271, 339, 358, 358, 359, 425, 425, 427, 503, 524, 524, 594, 594, 696, 764]}, "dispersion_cm-1": {"(ζ, 0, 0)": {"ζ = 0": [0, 0, 0, 119, 163, 165, 165, 175, 184, 202, 208, 216, 228, 236, 262, 267, 275, 347, 366, 380, 415, 440, 490, 497, 541, 548, 555, 580, 691, 765], "ζ = 3/4*": [78, 85, 109, 116, 125, 145, 163, 172, 190, 205, 212, 226, 246, 261, 268, 291, 310, 330, 358, 374, 406, 433, 456, 491, 526, 549, 564, 603, 694, 760], "ζ = 3/2": [80, 96, 105, 108, 117, 141, 163, 167, 186, 197, 212, 219, 249, 266, 281, 288, 304, 328, 346, 394, 424, 425, 452, 504, 543, 548, 562, 592, 685, 755]}, "(ζ, ζ, 0)": {"ζ = 0": [0, 0, 0, 119, 163, 165, 165, 175, 184, 202, 208, 216, 228, 236, 262, 267, 275, 347, 366, 380, 415, 440, 490, 497, 541, 548, 555, 580, 691, 765], "ζ = 1/3*": [87, 95, 101, 107, 121, 132, 147, 173, 198, 208, 216, 224, 245, 256, 272, 294, 312, 323, 337, 387, 406, 433, 442, 496, 530, 551, 571, 604, 688, 760], "ζ = 1/2": [80, 96, 105, 108, 117, 141, 163, 167, 186, 197, 212, 219, 249, 266, 281, 288, 304, 328, 346, 394, 424, 425, 452, 504, 543, 548, 562, 592, 685, 755]}, "(0, 0, ζ)": {"ζ = 0": [0, 0, 0, 119, 163, 163, 166, 175, 175, 208, 208, 228, 228, 248, 267, 267, 347, 347, 361, 377, 387, 440, 440, 500, 541, 541, 580, 580, 679, 768], "ζ = 3/4*": [56, 59, 98, 116, 133, 139, 159, 187, 197, 211, 213, 231, 232, 250, 263, 271, 347, 347, 358, 366, 413, 427, 437, 501, 524, 539, 581, 595, 687, 767], "ζ = 3/2": [95, 95, 111, 111, 113, 124, 177, 194, 194, 207, 222, 222, 245, 245, 271, 271, 339, 358, 358, 359, 425, 425, 427, 503, 524, 524, 594, 594, 696, 764]}}, "density_of_states": {"bin_width_cm-1": 40, "percent_of_modes": [0, 2, 11, 8, 9, 11, 9, 6, 7, 4, 7, 3, 4, 7, 5, 2, 0, 3, 1, 2]}, "mean_frequency_cm-1": 324, "mean_frequency_by_element_cm-1": {"Mn": 187, "In": 175, "Ta": 171, "O": 420}, "debye_temperature_of_the_mean_frequency_K": 621, "widest_gap_cm-1": 69, "branch_groups": [{"branches": 28, "range_cm-1": [0, 610], "kinetic_energy_percent": {"O": 57, "Mn": 21, "In": 11, "Ta": 11}}, {"branches": 1, "range_cm-1": [679, 696], "kinetic_energy_percent": {"O": 94}}, {"branches": 1, "range_cm-1": [755, 768], "kinetic_energy_percent": {"O": 99}}], "zero_point_energy_meV_per_atom": 60.2, "vibrational_free_energy_meV_per_atom": {"50 K": 60, "100 K": 58, "200 K": 48, "298 K": 30, "600 K": -63, "1000 K": -242}, "vibrational_entropy_J_per_K_mol_atoms": {"50 K": 1.3, "100 K": 5.3, "200 K": 14.0, "298 K": 21.3, "600 K": 36.6, "1000 K": 48.9}, "isochoric_heat_capacity_J_per_K_mol_atoms": {"50 K": 3.2, "100 K": 8.9, "200 K": 16.3, "298 K": 19.9, "600 K": 23.4, "1000 K": 24.4}, "isochoric_specific_heat_at_298_K_J_per_g_K": 0.396, "mean_on_site_force_constant_N_per_m": {"Mn": 136, "In": 263, "Ta": 463, "O": 193}, "rms_displacement_along_one_axis_at_298_K_Å": {"Mn": 0.083, "In": 0.065, "Ta": 0.059, "O": 0.081}, "rms_displacement_along_one_axis_at_0_K_Å": {"Mn": 0.044, "In": 0.032, "Ta": 0.027, "O": 0.056}, "rms_displacement_by_axis_at_298_K_Å": {"Mn": {"c": 0.092, "perpendicular to c": 0.078}, "In": {"c": 0.068, "perpendicular to c": 0.063}, "Ta": {"c": 0.061, "perpendicular to c": 0.059}, "O": {"c": 0.087, "perpendicular to c": 0.078}}}, "structure": {"cell": {"a": 5.389, "c": 14.215}, "sites": [["Mn", "3a", 0, 0, 0], ["Mn", "3a", 0, 0, 0.4966], ["In", "3a", 0, 0, 0.7178], ["Ta", "3a", 0, 0, 0.2148], ["O", "9b", 0.0001, 0.3727, 0.9484], ["O", "9b", 0.0539, 0.6829, 0.7868]], "relaxed_in": "r²SCAN+U (U = 1.7 eV on Mn)", "starting_structure": "a calculated one from the Alexandria database"}, "ground_state": {"method": "r²SCAN+U", "program": "dft", "energy_above_hull_meV_per_atom": 21, "magnetic_order": "ferrimagnetic"}, "notes_on_the_results": {"notes": ["The zone's boundary is listed only where a wave doubles the cell. The softest mode there has 44% of its kinetic energy on Ta, 26% on Mn, 18% on In and 12% on O."]}, "run_times": {"this_property": ["r²SCAN+U single point, 21 runs (10 atoms, 128 k-points, spin-polarised): 19 to 36 s each on 4 vCPUs (AMD EPYC), summing to 11 min.", "r²SCAN+U single point, 72 runs (20 atoms, 64 k-points, spin-polarised): 16 to 26 s each on 16 vCPUs (AMD EPYC), summing to 24 min.", "PBEsol+U single point, 2 runs (10 atoms, spin-polarised): 8 s (98 k-points) and 17 s (7×7×7 k-mesh) on 4 vCPUs (AMD EPYC).", "PBEsol+U relaxation (10 atoms, 98 k-points, spin-polarised, 6 steps): 18 s on 4 vCPUs (AMD EPYC).", "PBEsol+U single point with band energies (10 atoms, 7×7×7 k-mesh, bands at 92 k-points, spin-polarised): 14 s on 16 vCPUs (AMD EPYC).", "PBEsol+U single point with band energies, 2 runs (10 atoms, 7×7×7 k-mesh, spin-polarised): 17 s (bands at 10 k-points) and 17 s (bands at 7 k-points) on 4 vCPUs (AMD EPYC).", "PBEsol+U DFPT permittivity and Born charges with their ground state (10 atoms, 5×5×5 k-mesh, further k-points of its own for the field's response, spin-polarised): 21 s on 16 vCPUs (AMD EPYC).", "phonopy, phonon spectrum and thermal properties from given force constants (10 atoms): 6 s on 4 vCPUs (AMD EPYC).", "phonopy, phonon density of states from given force constants (10 atoms): 3 s on 4 vCPUs (AMD EPYC).", "phonopy, phonon dispersion from given force constants (10 atoms): 2 s on 4 vCPUs (AMD EPYC).", "Together these used 7.3 vCPU-hours."]}}